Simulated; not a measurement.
{"material": "amorphous Ag₂₅Sb₁₄Ge₉Te₅₂", "nominal_atomic_percent": {"Ag": 25.0, "Ge": 9.0, "Sb": 14.0, "Te": 52.0}, "how_its_cells_were_made": "The learned potential PET-MAD-S 1.6 cooled 6 melts of about 100 atoms (starting temperature 1100 K) at 8.4 to 8.9 K/ps, under 1 GPa and with its pressure corrected to DFT's, to 45% of their starting temperature, and then to 300 K in a few ps. VASP, in r²SCAN+rVV10 without spin, then relaxed each glass's atoms and volume at 0 K. The melts were cooled under a load, which was chosen to bring six trial glasses near their measured densities. So fast a quench leaves more disorder than a real glass has, and the composition may really crystallise or unmix.", "cell": "Number 6 of 6. One cell's values scatter about the glass's.", "atoms_in_the_cell": {"Ag": 26, "Ge": 9, "Sb": 14, "Te": 53}, "structure": {"method": "A learned potential's quench, last relaxed in r²SCAN+rVV10 by our DFT code.", "cubic_cell_side_angstrom": 14.469, "positions_angstrom": {"Ag": [[6.43, 7.21, 10.8], [12.39, 13.65, 5.94], [2.89, 7.53, 12.98], [12.45, 6.34, 7.53], [9.06, 13.83, 0.48], [5.02, 7.04, 6.4], [11.18, 3.63, 0.11], [9.08, 12.89, 3.26], [3.35, 9.7, 6.32], [13.86, 6.43, 10.99], [1.61, 11.55, 4.74], [0.32, 3.04, 6.22], [8.01, 3.69, 3.36], [9.88, 9.41, 8.24], [11.66, 13.12, 13.87], [7.03, 5.58, 1.22], [6.32, 11.7, 10.4], [4.47, 12.07, 5.03], [10.59, 12.66, 10.03], [7.75, 0.89, 7.35], [8.46, 0.02, 10.92], [12.08, 3.4, 7.01], [2.18, 8.34, 1.41], [7.46, 1.58, 1.39], [2.06, 2.9, 11.89], [4.11, 11.51, 8.4]], "Ge": [[8.95, 8.11, 6.03], [10.06, 2.3, 4.46], [1.92, 6.21, 8.43], [10.53, 7.48, 12.47], [5.42, 1.0, 8.88], [3.95, 5.01, 9.41], [0.77, 12.48, 1.48], [3.45, 2.94, 14.3], [6.45, 0.72, 13.67]], "Sb": [[4.67, 12.63, 1.29], [0.26, 13.11, 11.07], [11.7, 5.89, 4.25], [2.89, 5.0, 3.08], [6.55, 9.55, 3.25], [13.96, 4.58, 0.81], [9.64, 4.63, 10.16], [13.76, 9.91, 9.03], [9.66, 8.24, 1.55], [8.71, 3.51, 12.61], [1.38, 14.4, 7.75], [4.55, 1.66, 4.47], [12.56, 1.93, 10.63], [12.06, 12.18, 3.33]], "Te": [[13.21, 14.14, 1.54], [7.14, 11.07, 5.65], [7.99, 6.32, 13.1], [3.74, 9.79, 3.43], [1.41, 11.53, 7.49], [9.5, 10.0, 12.48], [3.12, 2.53, 9.34], [2.14, 7.24, 6.06], [12.72, 3.22, 4.25], [5.87, 9.53, 7.59], [6.45, 2.15, 11.44], [1.53, 8.16, 10.11], [0.85, 9.25, 13.61], [12.98, 14.06, 8.9], [10.19, 1.57, 1.77], [8.19, 12.93, 8.67], [11.74, 7.92, 9.96], [11.78, 10.88, 6.96], [9.94, 5.59, 6.45], [9.88, 5.3, 2.04], [0.27, 0.34, 5.24], [1.58, 2.77, 1.82], [0.37, 6.51, 2.71], [5.39, 3.43, 1.78], [8.0, 9.49, 10.2], [6.3, 5.59, 8.48], [1.86, 11.81, 13.62], [7.27, 12.76, 13.12], [14.33, 4.52, 8.6], [4.76, 9.47, 11.6], [10.2, 2.31, 8.67], [4.92, 7.43, 0.82], [13.61, 8.67, 6.41], [10.24, 11.37, 1.26], [5.99, 9.69, 14.09], [2.93, 3.78, 5.64], [12.46, 11.51, 11.77], [9.78, 14.27, 5.53], [0.14, 1.02, 12.64], [12.11, 7.91, 0.15], [10.66, 9.02, 4.09], [14.4, 10.38, 2.8], [0.98, 5.33, 12.99], [4.47, 5.54, 11.92], [4.25, 13.52, 10.3], [11.83, 4.68, 12.04], [3.84, 0.29, 13.92], [2.6, 13.65, 2.95], [7.0, 7.03, 4.4], [4.16, 14.3, 6.64], [6.74, 2.9, 5.67], [10.63, 0.82, 12.41], [6.47, 13.84, 3.07]]}}, "density": {"method": "The volume that VASP's r²SCAN+rVV10 gave after the learned potential's quench.", "known_error": "It was about 4% under the measured density in 32 chalcogenide glasses and films.", "g_per_cm3": 6.54}, "thermal_conductivity": {"method": "Calculated by the harmonic theory of Allen and Feldman, in r²SCAN+rVV10 without spin, by our plane-wave PAW DFT code. That relaxed the cell's atoms again at its volume, to 0.003 eV/Å, and found its force constants by perturbation theory, at 420 eV and Γ. They were interpolated to 4×4×4 wavevectors. The long-ranged forces of the Born charges are left out in this cell, where the filled and empty levels at that k-point, which may be a defect's, lie within 0.5 eV, and the levels there are smeared by 0.05 eV. A mode's diffusivity sums its couplings to the others by the heat flux, and we gave that sum's delta function a Gaussian's standard deviation of 0.28 meV, which is four spacings of the lower half of the modes. The modes have Bose–Einstein statistics, and the structure is frozen at every temperature. Anharmonicity, the long free paths of sound waves, any electrons' heat and a film's interfaces are left out.", "known_error": "It usually reads low, and it failed its check on changes. For about 35 chalcogenide glasses and films at room temperature, it gave a median of about 0.75 of the measured value, and 0.6 to 1.15 for eight in ten. Most bulk selenides read about 0.7, as did Ge₂Sb₂Te₅, the best-measured film, while one laboratory's films and two Te-rich glasses mostly read high. It followed the changes among bulk Ge–Ga–Se glasses, but among like tellurides it did worse than assuming none. Other temperatures are unchecked, and many such glasses soften or crystallise below 600 K.", "at_300_k_w_per_m_k": 0.169, "along_x_y_and_z_at_300_k_w_per_m_k": [0.176, 0.169, 0.161], "by_temperature_w_per_m_k": {"100 K": 0.158, "150 K": 0.165, "200 K": 0.167, "250 K": 0.168, "300 K": 0.169, "400 K": 0.169, "500 K": 0.17, "600 K": 0.17}}, "run_times": ["r²SCAN+rVV10 relaxation, perturbation theory and Allen–Feldman sums in our DFT code (102 atoms): 4,213 s on 16 vCPUs (AMD EPYC)."]}